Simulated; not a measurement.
{"formula": "In2IrO6", "space_group": "P4_2/mnm", "property": "phonon spectrum", "method": {"name": "harmonic phonons by finite displacements in r²SCAN", "program": "The DFT code for the forces and phonopy 4.13 for the dynamical matrices, with our own scripts for the force constants, their interpolation and the sums", "known_error": "In our tests of r²SCAN on magnetic insulators, mostly with a U, the highest optical frequency at Γ, without any longitudinal shift, was typically 1% from the measured one and at worst 35% (17 crystals), and the entropy, which lacks the spins' part, up to 22% too low (4). Those tests had phonopy's usual interpolation, and not this one, which hasn't been tested against measurement. It's least sure for the softest sound waves, which it can make too stiff or too soft, and so for the displacements, above all in layers, chains or molecules."}, "notes": ["The force constants are from frozen waves at 6 distinct wavevectors, on a superlattice that is at least 9 Å across. One further wave was calculated apart, and the interpolation doesn't use it.", "Its magnetic state has less symmetry than its space group, as has any distortion that comes with it, which can split modes, and where it makes two kinds of one named point, the softer is listed.", "On a superlattice under 10 Å across the displacements may be off by 5% or more, since it has few of the long waves on which they rest.", "The sums over the modes are given whether or not the crystal survives to each temperature, and leave out anharmonicity, thermal expansion and the spins' part.", "An instability between the calculated wavevectors could be missed, as could a weak one to a uniform strain.", "The Debye temperature is that of a Debye spectrum with the same mean frequency, and can lie far from the usual one, which rests on the sound waves.", "The values leave out spin–orbit coupling.", "The remaining notes are on the crystal's structure and ground state.", "The magnetic orders were compared without spin–orbit coupling, which is strong on Ir, and can change which is lowest.", "r²SCAN can choose the wrong magnetic order, or give one to a crystal that really has none."], "caution": "Some of these results are doubtful; see the notes after them.", "structure": {"cell": {"a": 4.741, "c": 9.828}, "sites": [["In", "4e", 0, 0, 0.3317], ["Ir", "2a", 0, 0, 0], ["O", "4f", 0.2787, 0.2787, 0], ["O", "8j", 0.3131, 0.3131, 0.3476]], "relaxed_in": "r²SCAN", "starting_structure": "a calculated one from the Alexandria database"}, "values": {"has_imaginary_modes": false, "highest_frequency_cm-1": 757, "optical_frequencies_at_gamma_cm-1": [73, 73, 77, 97, 97, 123, 123, 125, 142, 169, 170, 196, 198, 200, 227, 228, 237, 244, 245, 254, 287, 287, 300, 304, 306, 369, 384, 414, 416, 450, 456, 456, 475, 475, 483, 495, 510, 542, 562, 565, 583, 591, 592, 598, 598, 636, 636, 674, 680, 738, 757], "frequencies_at_zone_boundary_cm-1": {"Z": [44, 44, 48, 48, 107, 108, 108, 109, 109, 110, 118, 118, 162, 162, 170, 171, 228, 228, 240, 240, 244, 244, 276, 279, 290, 290, 302, 303, 377, 378, 422, 424, 440, 440, 469, 469, 482, 482, 497, 498, 562, 566, 576, 576, 591, 593, 594, 594, 635, 635, 673, 674, 751, 751], "M": [52, 52, 62, 63, 99, 100, 104, 105, 141, 142, 161, 161, 199, 200, 203, 204, 208, 208, 217, 218, 222, 222, 242, 245, 306, 307, 331, 332, 344, 344, 412, 414, 431, 432, 475, 475, 484, 486, 495, 495, 539, 540, 585, 586, 618, 619, 642, 642, 658, 665, 679, 680, 707, 707], "A": [58, 58, 60, 60, 101, 101, 131, 131, 132, 133, 158, 159, 177, 177, 203, 204, 204, 204, 213, 213, 238, 238, 242, 244, 320, 320, 326, 330, 331, 332, 428, 430, 431, 432, 455, 455, 482, 482, 503, 504, 542, 542, 585, 586, 619, 620, 642, 642, 659, 663, 679, 680, 708, 708], "X": [88, 88, 107, 107, 109, 109, 130, 130, 134, 134, 151, 151, 160, 161, 176, 176, 215, 216, 222, 222, 242, 243, 258, 261, 276, 277, 334, 334, 359, 359, 401, 402, 457, 457, 463, 463, 464, 464, 501, 501, 528, 528, 582, 583, 607, 608, 625, 625, 673, 673, 698, 699, 728, 729], "R": [94, 94, 107, 107, 116, 116, 130, 130, 131, 131, 152, 152, 164, 164, 173, 173, 199, 200, 228, 228, 244, 245, 256, 258, 277, 278, 339, 340, 352, 352, 410, 412, 444, 445, 459, 459, 479, 479, 490, 490, 539, 540, 588, 589, 601, 602, 622, 623, 673, 674, 698, 699, 728, 729]}, "dispersion_cm-1": {"(ζ, 0, 0)": {"ζ = 0": [0, 0, 0, 73, 73, 77, 97, 97, 123, 123, 125, 142, 169, 170, 196, 198, 200, 227, 228, 237, 244, 245, 254, 287, 287, 300, 304, 306, 369, 384, 414, 416, 450, 456, 456, 475, 475, 483, 495, 510, 542, 562, 565, 583, 591, 592, 598, 598, 636, 636, 674, 680, 738, 757], "ζ = 1/4*": [49, 69, 86, 88, 90, 104, 108, 117, 118, 132, 134, 153, 159, 160, 186, 201, 212, 220, 226, 233, 237, 244, 255, 282, 284, 289, 312, 317, 361, 379, 406, 410, 452, 457, 464, 468, 470, 473, 493, 512, 526, 549, 572, 589, 593, 597, 612, 619, 660, 663, 675, 676, 737, 749], "ζ = 1/2": [88, 88, 107, 107, 109, 109, 130, 130, 134, 134, 151, 151, 160, 161, 176, 176, 215, 216, 222, 222, 242, 243, 258, 261, 276, 277, 334, 334, 359, 359, 401, 402, 457, 457, 463, 463, 464, 464, 501, 501, 528, 528, 582, 583, 607, 608, 625, 625, 673, 673, 698, 699, 728, 729]}, "(ζ, ζ, 0)": {"ζ = 0": [0, 0, 0, 73, 73, 77, 97, 97, 123, 123, 125, 142, 169, 170, 196, 198, 200, 227, 228, 237, 244, 245, 254, 287, 287, 300, 304, 306, 369, 384, 414, 416, 450, 456, 456, 475, 475, 483, 495, 510, 542, 562, 565, 583, 591, 592, 598, 598, 636, 636, 674, 680, 738, 757], "ζ = 1/4*": [43, 65, 71, 103, 103, 110, 115, 129, 135, 148, 148, 149, 161, 168, 168, 202, 208, 219, 225, 228, 230, 246, 251, 270, 295, 299, 310, 317, 352, 375, 399, 416, 441, 456, 462, 467, 472, 485, 485, 517, 523, 553, 573, 594, 595, 598, 626, 640, 642, 671, 680, 680, 729, 738], "ζ = 1/2": [52, 52, 62, 63, 99, 100, 104, 105, 141, 142, 161, 161, 199, 200, 203, 204, 208, 208, 217, 218, 222, 222, 242, 245, 306, 307, 331, 332, 344, 344, 412, 414, 431, 432, 475, 475, 484, 486, 495, 495, 539, 540, 585, 586, 618, 619, 642, 642, 658, 665, 679, 680, 707, 707]}, "(0, 0, ζ)": {"ζ = 0": [0, 0, 0, 73, 73, 77, 97, 97, 123, 123, 125, 142, 169, 170, 196, 198, 200, 227, 228, 237, 244, 245, 254, 287, 287, 300, 304, 306, 369, 384, 414, 416, 450, 456, 456, 475, 475, 483, 495, 510, 542, 562, 565, 583, 591, 592, 598, 598, 636, 636, 674, 680, 738, 757], "ζ = 1/4*": [24, 24, 56, 64, 65, 87, 102, 103, 121, 121, 132, 132, 163, 170, 171, 185, 226, 227, 228, 241, 244, 244, 261, 288, 288, 293, 304, 305, 372, 382, 417, 419, 448, 448, 457, 479, 479, 480, 495, 505, 555, 562, 566, 586, 590, 591, 593, 600, 635, 635, 674, 677, 743, 756], "ζ = 1/2": [44, 44, 48, 48, 107, 108, 108, 109, 109, 110, 118, 118, 162, 162, 170, 171, 228, 228, 240, 240, 244, 244, 276, 279, 290, 290, 302, 303, 377, 378, 422, 424, 440, 440, 469, 469, 482, 482, 497, 498, 562, 566, 576, 576, 591, 593, 594, 594, 635, 635, 673, 674, 751, 751]}}, "density_of_states": {"bin_width_cm-1": 40, "percent_of_modes": [0, 4, 9, 9, 7, 9, 6, 5, 4, 2, 5, 9, 5, 4, 6, 6, 6, 2, 3]}, "mean_frequency_cm-1": 357, "mean_frequency_by_element_cm-1": {"In": 164, "Ir": 210, "O": 446}, "debye_temperature_of_the_mean_frequency_K": 685, "widest_gap_cm-1": 15, "branch_groups": [{"branches": 30, "range_cm-1": [0, 384], "kinetic_energy_percent": {"O": 43, "In": 39, "Ir": 18}}, {"branches": 22, "range_cm-1": [399, 699], "kinetic_energy_percent": {"O": 96}}, {"branches": 2, "range_cm-1": [707, 757], "kinetic_energy_percent": {"O": 97}}], "zero_point_energy_meV_per_atom": 66.4, "vibrational_free_energy_meV_per_atom": {"50 K": 66, "100 K": 65, "200 K": 55, "298 K": 38, "600 K": -50, "1000 K": -222}, "vibrational_entropy_J_per_K_mol_atoms": {"50 K": 1.4, "100 K": 5.2, "200 K": 13.1, "298 K": 20.0, "600 K": 34.9, "1000 K": 47.0}, "isochoric_heat_capacity_J_per_K_mol_atoms": {"50 K": 3.2, "100 K": 8.1, "200 K": 15.1, "298 K": 19.0, "600 K": 23.1, "1000 K": 24.2}, "isochoric_specific_heat_at_298_K_J_per_g_K": 0.33, "mean_on_site_force_constant_N_per_m": {"In": 234, "Ir": 746, "O": 218}, "rms_displacement_along_one_axis_at_298_K_Å": {"In": 0.07, "Ir": 0.054, "O": 0.083}, "rms_displacement_along_one_axis_at_0_K_Å": {"In": 0.034, "Ir": 0.025, "O": 0.056}, "rms_displacement_by_axis_at_298_K_Å": {"In": {"c": 0.06, "perpendicular to c": 0.075}, "Ir": {"c": 0.05, "perpendicular to c": 0.056}, "O": {"c": 0.072, "perpendicular to c": 0.088}}}, "ground_state": {"method": "r²SCAN", "program": "dft", "energy_above_hull_meV_per_atom": 62, "magnetic_order": "antiferromagnetic"}, "notes_on_the_results": {"notes": ["For the interpolation, each force constant is shared among its pair's periodic images, with weights that fall as the seventh power of their distance, and the shares are then adjusted to meet Born and Huang's conditions of rotational invariance and zero stress. That leaves the modes at the superlattice's own wavevectors as they were calculated.", "Calculated apart, the lowest mode is 22 cm⁻¹ at q = (1/8, 1/8, 0), where the interpolation gives 25. Wavevectors q are in the reciprocal axes of the conventional cell.", "With so small a gap the electrons are smeared by 0.15 eV, as a metal's are, which can put some of them across it.", "The band gap in r²SCAN is too small for Born charges, so the LO–TO splitting is left out near Γ, and the top of each band of modes may be too low. So may the highest frequency, and any gap between the bands may be too wide or not be real.", "The zone's boundary is listed only where a wave doubles the cell. The softest mode there has 55% of its kinetic energy on In, 31% on Ir and 14% on O, and moves the atoms mostly perpendicular to c.", "The forces are those of its calculated antiferromagnetic order at 0 K.", "The dispersion's lines are in the reciprocal axes of the conventional cell, and run from Γ up to the wave that doubles the primitive cell. A point with * is interpolated, which is least sure for the lowest branches, and can make a real mode imaginary, or an imaginary one real. On a superlattice under 10 Å across, a low mode with * can be off by half or more, as one was in our test of HfVGe. The moments make some equivalent directions unlike. Each line is only one of those, and its indices don't say which. Without the LO–TO splitting, its longitudinal modes may be too low at ζ = 0, and any interpolated point is less sure.", "The remaining notes are on the crystal's structure and ground state.", "Without a U, the gap in r²SCAN of a compound with moments on an open d shell can be several times too narrow."]}, "run_times": {"this_property": ["r²SCAN single point, 89 runs (spin-polarised): from 29 s (36 atoms, 96 k-points) to 14 min (144 atoms, 24 k-points) on 16 vCPUs (AMD EPYC), summing to 5.2 h.", "phonopy, phonon spectrum and thermal properties from given force constants (18 atoms): 3 s on 4 vCPUs (AMD EPYC).", "phonopy, phonon spectrum and thermal properties from given force constants (18 atoms): 4 s on 1 vCPU (Intel Xeon).", "phonopy, phonon density of states from given force constants (18 atoms): 1 s on 1 vCPU (Intel Xeon).", "phonopy, phonon dispersion from given force constants (18 atoms): 1 s on 1 vCPU (Intel Xeon).", "Together these used 84 vCPU-hours."]}}